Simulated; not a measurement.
{"formula": "Nb10Si3B3", "space_group": "Fmm2", "property": "relaxed structure and formation energy", "method": {"name": "r²SCAN", "program": "dft", "known_error": "On alloys and other crystals with few anions or none in our tests, it missed measured formation enthalpies by 0.05 eV per atom and volumes by 1.5% on average. Its competing phases and elements may have used any of our builds. Put on one zero, their energies agreed within 0.13 meV per atom in nine of ten, but about one magnetic run in fifty ended in another state."}, "notes": ["A learned potential took the relaxation's first steps, and DFT finished it. No distortion of lower symmetry was looked for, except any that an order of spins or orbitals brings, so the crystal may be unstable against one.", "The hull is built from a list of measured and predicted phases of these elements, in the same method. Most of those were relaxed by a learned potential and then loosely by DFT, which in a few left the potential's cell as it was.", "In our tests the cohesive energies of 22 transition metals missed by 0.4 eV per atom on average, and a compound carries its elements' errors in proportion.", "The states at the Fermi level are averaged over about 0.1 eV.", "A label such as Nb1 counts that element's sites, in the structure's order.", "The formation energy is relative to bcc Nb, diamond Si and α-rhombohedral B.", "Our list of phases has no other structure of this formula, so none was compared.", "The relaxed crystal is itself among the listed phases, one from the Materials Project."], "structure": {"cell": {"a": 8.94, "b": 11.705, "c": 8.987}, "sites": [["Nb", "8c", 0, 0.1383, 0], ["Nb", "8c", 0, 0.1418, 0.3291], ["Nb", "8d", 0.2463, 0, 0.9171], ["Nb", "16e", 0.1732, 0.1415, 0.6734], ["Si", "4a", 0, 0, 0.5497], ["Si", "8b", 0.25, 0.25, 0.422], ["B", "4a", 0, 0, 0.7918], ["B", "8d", 0.1136, 0, 0.1678]], "relaxed_in": "r²SCAN", "before_relaxation": {"source": "a calculated one from the Materials Project", "space_group": "Fmm2", "cell": {"a": 8.968, "b": 11.753, "c": 9.033}, "sites": [["Nb", "8c", 0, 0.1381, 0], ["Nb", "8c", 0, 0.1418, 0.3272], ["Nb", "8d", 0.2463, 0, 0.9163], ["Nb", "16e", 0.173, 0.1416, 0.6733], ["Si", "4a", 0, 0, 0.5489], ["Si", "8b", 0.25, 0.25, 0.422], ["B", "4a", 0, 0, 0.7909], ["B", "8d", 0.115, 0, 0.1669]]}}, "values": {"formation_energy_eV_per_atom": -0.72, "energy_above_hull_meV_per_atom": 10, "cohesive_energy_eV_per_atom": 6.78, "band_gap_eV": 0.0, "states_at_fermi_level_per_eV_per_atom": 0.24, "unenhanced_sommerfeld_coefficient_mJ_per_K2_per_mol_of_atoms": 0.57, "density_g_per_cm3": 7.39, "volume_Å3_per_atom": 14.69, "magnetic_order": "none", "dimensions_of_bonding": 3, "is_polar": true, "nearest_neighbours_Å": {"B–B": 2.03, "Si–B": 2.18, "Nb–B": 2.43, "Nb–Si": 2.53}, "neighbours": {"Nb1": "3 B (2 at 2.43 and 1 at 2.47 Å), 2 Si at 2.68 Å and 11 Nb at 2.83 to 3.39 Å", "Nb2": "2 B at 2.43 Å, 3 Si (1 at 2.59 and 2 at 2.70 Å) and 11 Nb at 2.92 to 3.46 Å", "Nb3": "3 B (1 at 2.47, 1 at 2.55 and 1 at 2.57 Å), 3 Si (1 at 2.56 and 2 at 2.93 Å) and 8 Nb at 2.82 to 2.93 Å", "Nb4": "2 B at 2.50 and 2.53 Å, 3 Si (1 at 2.53, 1 at 2.66 and 1 at 2.68 Å) and 11 Nb at 2.82 to 3.46 Å", "Si1": "1 B at 2.18 Å and 8 Nb (4 at 2.53, 2 at 2.56 and 2 at 2.59 Å)", "Si2": "10 Nb at 2.66 to 2.93 Å", "B1": "1 Si at 2.18 Å and 8 Nb (4 at 2.47 and 4 at 2.50 Å)", "B2": "1 B at 2.03 Å and 8 Nb at 2.43 to 2.57 Å"}, "shortest_distances_of_other_pairs_Å": {"Si–Si": 3.86}, "lowest_mixture_of_other_formulas": [{"formula": "Nb5SiB2", "space_group": "I4/mcm", "share_of_atoms": 0.75, "formation_energy_eV_per_atom": -0.727, "structure_is_from": "the Materials Project"}, {"formula": "Nb5Si3", "space_group": "I4/mcm", "share_of_atoms": 0.25, "formation_energy_eV_per_atom": -0.738, "structure_is_from": "the Materials Project"}], "energy_above_that_mixture_meV_per_atom": 10}, "notes_on_the_results": {"notes": ["No lower state came from starting with parallel spins."]}, "run_times": {"relaxation_and_ground_state": ["The learned potential PET-MAD, first guess at the structure, which DFT may not use (16 atoms): 9 s on 4 vCPUs (Intel Xeon).", "r²SCAN single point, 2 runs (16 atoms): 11 s (45 k-points, spin-polarised) and 15 s (128 k-points, light settings) on 4 vCPUs (AMD EPYC).", "r²SCAN single point, 3 runs (16 atoms): from 10 s (128 k-points, spin-polarised, light settings) to 16 s (432 k-points) on 16 vCPUs (AMD EPYC), summing to 37 s.", "r²SCAN relaxation (16 atoms, 6×6×6 k-mesh, 6 steps): 18 s on 16 vCPUs (AMD EPYC).", "r²SCAN single point with band energies (16 atoms, 6×6×6 k-mesh, bands at 161 k-points): 13 s on 16 vCPUs (AMD EPYC).", "Together these used 20 vCPU-minutes."]}}